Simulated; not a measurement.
{"formula": "K8Li3Cr4O16", "space_group": "P1", "property": "electric field gradients and quadrupole couplings", "method": {"name": "r²SCAN+U (U = 1 eV on Cr)", "program": "dft", "known_error": "In our tests on 74 crystals, none a known magnet or with a U, 83 quadrupole couplings lay typically 10% from the measured ones, but small ones can be far off, and in four salts with nearly degenerate d orbitals Fe's Mössbauer splittings were mostly 1.6 to 3 times too large."}, "notes": ["The gradients are for atoms at rest. Vzz is the tensor's principal value of largest size. A coupling is the size of eQVzz/h, for the isotope's tabulated quadrupole moment Q (Stone, IAEA, INDC(NDS)-0833, 2021). A site's number counts its element's sites in the structure's order.", "The gradients are those of the magnetic state, whose order, uneven filling of the orbitals or slight distortion can give a site a gradient or an asymmetry that the structure's symmetry forbids. Where it makes a site's atoms differ, the largest is given. An NQR line leaves out the hyperfine field of that order, which would split it.", "The remaining notes are on the crystal's structure and ground state.", "r²SCAN+U can choose the wrong magnetic order, or give one to a crystal that really has none."], "caution": "Some of these results are doubtful; see the notes after them.", "values": {"sites": {"K1": {"Vzz_1e21_V_per_m2": -1.75, "asymmetry": 0.65, "isotope": "39K", "quadrupole_coupling_size_MHz": 2.55, "highest_NQR_line_MHz": 1.36}, "K2": {"Vzz_1e21_V_per_m2": 1.7, "asymmetry": 0.17, "isotope": "39K", "quadrupole_coupling_size_MHz": 2.48, "highest_NQR_line_MHz": 1.25}, "K3": {"Vzz_1e21_V_per_m2": 1.87, "asymmetry": 0.54, "isotope": "39K", "quadrupole_coupling_size_MHz": 2.73, "highest_NQR_line_MHz": 1.43}, "K4": {"Vzz_1e21_V_per_m2": -2.32, "asymmetry": 0.64, "isotope": "39K", "quadrupole_coupling_size_MHz": 3.39, "highest_NQR_line_MHz": 1.8}, "K5": {"Vzz_1e21_V_per_m2": 1.12, "asymmetry": 0.76, "isotope": "39K", "quadrupole_coupling_size_MHz": 1.64, "highest_NQR_line_MHz": 0.894}, "K6": {"Vzz_1e21_V_per_m2": -2.04, "asymmetry": 0.65, "isotope": "39K", "quadrupole_coupling_size_MHz": 2.97, "highest_NQR_line_MHz": 1.58}, "K7": {"Vzz_1e21_V_per_m2": 1.08, "asymmetry": 0.83, "isotope": "39K", "quadrupole_coupling_size_MHz": 1.57, "highest_NQR_line_MHz": 0.872}, "K8": {"Vzz_1e21_V_per_m2": -1.63, "asymmetry": 0.26, "isotope": "39K", "quadrupole_coupling_size_MHz": 2.38, "highest_NQR_line_MHz": 1.2}, "Li1": {"Vzz_1e21_V_per_m2": 0.21, "asymmetry": 0.73, "Vzz_axis": "at 87° to its shortest bond (to O)", "isotope": "7Li", "quadrupole_coupling_size_MHz": 0.206, "highest_NQR_line_MHz": 0.111}, "Li2": {"Vzz_1e21_V_per_m2": 0.23, "asymmetry": 0.63, "Vzz_axis": "at 88° to its shortest bond (to O)", "isotope": "7Li", "quadrupole_coupling_size_MHz": 0.22, "highest_NQR_line_MHz": 0.117}, "Li3": {"Vzz_1e21_V_per_m2": 0.2, "asymmetry": 0.8, "Vzz_axis": "at 90° to its shortest bond (to O)", "isotope": "7Li", "quadrupole_coupling_size_MHz": 0.197, "highest_NQR_line_MHz": 0.109}, "Cr1": {"Vzz_1e21_V_per_m2": 8.92, "asymmetry": 0.12, "isotope": "53Cr", "quadrupole_coupling_size_MHz": 32.4, "highest_NQR_line_MHz": 16.2}, "Cr2": {"Vzz_1e21_V_per_m2": 9.24, "asymmetry": 0.13, "isotope": "53Cr", "quadrupole_coupling_size_MHz": 33.5, "highest_NQR_line_MHz": 16.8}, "Cr3": {"Vzz_1e21_V_per_m2": 2.57, "asymmetry": 0.89, "isotope": "53Cr", "quadrupole_coupling_size_MHz": 9.33, "highest_NQR_line_MHz": 5.25}, "Cr4": {"Vzz_1e21_V_per_m2": 8.19, "asymmetry": 0.2, "isotope": "53Cr", "quadrupole_coupling_size_MHz": 29.7, "highest_NQR_line_MHz": 14.9}, "O1": {"Vzz_1e21_V_per_m2": 3.47, "asymmetry": 0.55, "isotope": "17O", "quadrupole_coupling_size_MHz": 2.15, "highest_NQR_line_MHz": 0.613}, "O2": {"Vzz_1e21_V_per_m2": -3.96, "asymmetry": 0.9, "isotope": "17O", "quadrupole_coupling_size_MHz": 2.45, "highest_NQR_line_MHz": 0.659}, "O3": {"Vzz_1e21_V_per_m2": 3.93, "asymmetry": 0.94, "isotope": "17O", "quadrupole_coupling_size_MHz": 2.43, "highest_NQR_line_MHz": 0.65}, "O4": {"Vzz_1e21_V_per_m2": -4.75, "asymmetry": 0.57, "isotope": "17O", "quadrupole_coupling_size_MHz": 2.94, "highest_NQR_line_MHz": 0.836}, "O5": {"Vzz_1e21_V_per_m2": -4.77, "asymmetry": 0.66, "isotope": "17O", "quadrupole_coupling_size_MHz": 2.95, "highest_NQR_line_MHz": 0.826}, "O6": {"Vzz_1e21_V_per_m2": 3.16, "asymmetry": 0.4, "isotope": "17O", "quadrupole_coupling_size_MHz": 1.96, "highest_NQR_line_MHz": 0.57}, "O7": {"Vzz_1e21_V_per_m2": -4.28, "asymmetry": 0.93, "isotope": "17O", "quadrupole_coupling_size_MHz": 2.65, "highest_NQR_line_MHz": 0.708}, "O8": {"Vzz_1e21_V_per_m2": 3.05, "asymmetry": 0.77, "isotope": "17O", "quadrupole_coupling_size_MHz": 1.89, "highest_NQR_line_MHz": 0.519}, "O9": {"Vzz_1e21_V_per_m2": 3.66, "asymmetry": 0.3, "isotope": "17O", "quadrupole_coupling_size_MHz": 2.26, "highest_NQR_line_MHz": 0.668}, "O10": {"Vzz_1e21_V_per_m2": -3.74, "asymmetry": 0.4, "isotope": "17O", "quadrupole_coupling_size_MHz": 2.31, "highest_NQR_line_MHz": 0.674}, "O11": {"Vzz_1e21_V_per_m2": -4.99, "asymmetry": 0.96, "isotope": "17O", "quadrupole_coupling_size_MHz": 3.09, "highest_NQR_line_MHz": 0.823}, "O12": {"Vzz_1e21_V_per_m2": -4.13, "asymmetry": 0.82, "isotope": "17O", "quadrupole_coupling_size_MHz": 2.56, "highest_NQR_line_MHz": 0.697}, "O13": {"Vzz_1e21_V_per_m2": 3.02, "asymmetry": 0.63, "isotope": "17O", "quadrupole_coupling_size_MHz": 1.87, "highest_NQR_line_MHz": 0.526}, "O14": {"Vzz_1e21_V_per_m2": -5.05, "asymmetry": 0.91, "isotope": "17O", "quadrupole_coupling_size_MHz": 3.13, "highest_NQR_line_MHz": 0.839}, "O15": {"Vzz_1e21_V_per_m2": -3.69, "asymmetry": 0.43, "isotope": "17O", "quadrupole_coupling_size_MHz": 2.28, "highest_NQR_line_MHz": 0.662}, "O16": {"Vzz_1e21_V_per_m2": -4.0, "asymmetry": 0.94, "isotope": "17O", "quadrupole_coupling_size_MHz": 2.48, "highest_NQR_line_MHz": 0.662}}}, "structure": {"cell": {"a": 5.616, "b": 7.997, "c": 10.958, "alpha": 93.79, "beta": 91.84, "gamma": 89.77}, "sites": [["K", "1a", 0, 0, 0], ["K", "1a", 0.0051, 0.4953, 0.8136], ["K", "1a", 0.0239, 0.2381, 0.3655], ["K", "1a", 0.0349, 0.7088, 0.4929], ["K", "1a", 0.4792, 0.8271, 0.8044], ["K", "1a", 0.5179, 0.2719, 0.9679], ["K", "1a", 0.527, 0.0053, 0.4846], ["K", "1a", 0.5405, 0.5098, 0.3011], ["Li", "1a", 0.4062, 0.236, 0.6985], ["Li", "1a", 0.5843, 0.7226, 0.0808], ["Li", "1a", 0.9524, 0.7909, 0.2217], ["Cr", "1a", 0.0737, 0.5197, 0.1071], ["Cr", "1a", 0.4632, 0.9917, 0.2003], ["Cr", "1a", 0.5665, 0.489, 0.6004], ["Cr", "1a", 0.9619, 0.0345, 0.7018], ["O", "1a", 0.0263, 0.0267, 0.5529], ["O", "1a", 0.0462, 0.5547, 0.2625], ["O", "1a", 0.1563, 0.1603, 0.7868], ["O", "1a", 0.174, 0.9671, 0.2345], ["O", "1a", 0.3645, 0.5468, 0.0757], ["O", "1a", 0.4001, 0.3405, 0.5294], ["O", "1a", 0.4881, 0.9547, 0.0446], ["O", "1a", 0.5009, 0.6765, 0.5526], ["O", "1a", 0.5148, 0.4811, 0.7494], ["O", "1a", 0.5678, 0.1748, 0.2603], ["O", "1a", 0.6315, 0.8341, 0.2607], ["O", "1a", 0.6784, 0.1012, 0.7268], ["O", "1a", 0.8459, 0.4462, 0.5736], ["O", "1a", 0.9069, 0.6778, 0.0472], ["O", "1a", 0.975, 0.3374, 0.0433], ["O", "1a", 0.9877, 0.8367, 0.7464]], "relaxed_in": "r²SCAN+U (U = 1 eV on Cr)", "starting_structure": "a calculated one from the Alexandria database"}, "ground_state": {"method": "r²SCAN+U", "program": "dft", "energy_above_hull_meV_per_atom": 39, "magnetic_order": "ferromagnetic", "kind_of_order_is_decided_in_this_method": false}, "notes_on_the_results": {"notes": ["At K1, K2, K3, K4, K5, K6, K7, K8, Cr1, Cr2, Cr3, Cr4, O1, O2, O3, O4, O5, O6, O7, O8, O9, O10, O11, O12, O13, O14, O15 and O16, a coarser mesh of k-points may change the gradient by up to a quarter, or by 0.04 × 10²¹ V/m² where it is small.", "Where the asymmetry is near 1, Vzz's sign and axis say little.", "The remaining notes are on the crystal's structure and ground state.", "The magnetic order is undecided, since the lowest states are too close to rank with confidence.", "The electrons with a U may settle in several states, and this is the lowest that a search found in this cell.", "The ground state's Fermi level lies about 0.3 eV above a gap of about 2.2 eV, with 3 electrons between them for every 31 atoms.", "The crystal comes out as a metal with its U, which suits insulators: a U favours moments, and an order of charges or orbitals that would open a gap can be missed."]}, "run_times": {"this_property": ["r²SCAN+U single point with electric field gradients, 2 runs (31 atoms, spin-polarised): 4.8 min (120 k-points) and 8.7 min (210 k-points) on 16 vCPUs (Intel Xeon)."]}}